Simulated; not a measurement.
{"formula": "SrZrO3", "space_group": "Pnma", "property": "the band gap in the modified Becke–Johnson potential, a semilocal stand-in for a hybrid", "method": {"name": "the mBJ potential, starting from the crystal as relaxed in r²SCAN", "program": "VASP 6.6.1", "run_in": "mBJ", "in_general": "Tran and Blaha's potential (2009) is made for gaps. It is self-consistent on the ground state's structure and magnetic order, without spin–orbit coupling. In our tests against measured gaps, it erred by 0.2 eV without bias for 29 common s–p semiconductors, where r²SCAN was 0.55 too low. mBJ averaged 0.7 too low for wide-gap insulators, 0.4 for empty d shells and 1.3 for copper(I). Open d shells can be far off. VASP gives the potential and its levels, and our own scripts find the band edges.", "caveats": ["The authors of mBJ fitted its two parameters to the measured band gaps of 23 solids, and this crystal may have been among them."]}, "structure": {"cell": {"a": 5.839, "b": 8.209, "c": 5.794}, "sites": [["Sr", "4c", 0.0303, 0.25, 0.4933], ["Zr", "4a", 0, 0, 0], ["O", "4c", 0.4814, 0.25, 0.5744], ["O", "8d", 0.2147, 0.5393, 0.7145]], "relaxed_in": "r²SCAN", "starting_structure": "a measured one from the Crystallography Open Database"}, "values": {"band_gap_in_mBJ_in_eV": 4.7, "excess_of_the_least_direct_gap_over_the_band_gap_in_mBJ_in_eV": 0.03}, "notes_on_the_results": {"notes": ["Band gap in mBJ, by VASP, on the structure that r²SCAN gave: 4.70 eV, indirect, from the zone-boundary point k = (0.5, 0, 0.5) to Γ. The least direct gap is 4.74 eV, at Γ. Here k is in the reciprocal axes of the conventional cell.", "The potential's strength c, which follows from the cell's mean of |∇ρ|/ρ, is 1.40. Becke and Johnson's own potential has c = 1.", "Band gap in r²SCAN itself, by our DFT code in the ground state: 4.29 eV, indirect, from a point near k = (0, 0.08, 0.12) to Γ."]}, "run_times": {"this_calculation": ["VASP, mBJ ground state and band-edge search (20 atoms, 36 k-points): 4.9 min on 16 vCPUs (AMD EPYC)."]}}